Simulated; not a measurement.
{"series": "a proton that crosses the interface in a stack of GeO₂ on Ge(001)", "what_changes": "the site", "about": "These values are gathered from the members' own records, and the series may have further members that aren't given here. A pair of members is compared in the methods that have both. The methods disagree on it if two put it in opposite orders, each by more than any stated margin, and it's otherwise too close to tell if one is within that margin. Signs are counted likewise. A percentage is null where the mean size is within the margin. Agreement between methods doesn't show that they're right.", "quantities": [{"quantity": "the barrier from the start, in eV", "methods_and_checks": ["Plane-wave PAW DFT, with waves that fade out about a cutoff of 510 eV and end at 561, the one k-point (¼, ¼, ¼) and 0.01 eV of Gaussian smearing. A learned potential proposed each route, and r²SCAN and HSE06 each relaxed its ends and its elastic band, unless a member's note says otherwise. The other hybrids are single points on HSE06's path, and the other functionals on r²SCAN's. Each member has its own lowest route, so the partner atoms can differ, as well as what the series changes. A route has a start and an end. Each is this route's own local minimum, with the reactants or the products side by side, and their lowest form can lie well under it. Against 10 measured activation energies of H₂'s reaction with dangling bonds and of the H's loss, with zero-point terms, HSE06 was 0.35 eV off on average (16% of their size). That missed our marks, but beat predicting no change between like cases. The others' mean misses were: HISS 0.36 eV (17%), r²SCAN 0.39 eV (18%). At the Si and Ge of a channel, its barriers counted from H₂ in the gas were on average 0.33 eV too low (21%), and its energies to free an H atom 0.48 eV too high (18%). Some of the measured barriers count from H₂ dissolved in the oxide, which could move that first error by 0.1 eV (6%) either way. Those are all in Si, SiGe, SiC or SiO₂, and no other material's, passivant's or step's energy was checked."], "members": [{"member": "one of the stack's own O atoms, at O174, 0.8 Å into the Ge from interface 2, Ge(001) under GeO₂", "note": "In HSE06 H194 starts on Ge14 alone, and not midway in a bond. The two paths differ in whether Ge8–O178 and Ge8–H194 change, so some of the functionals' spread may come from that.", "HSE06": 1.24, "HISS": 1.34, "r²SCAN": 1.15}, {"member": "one of the stack's own O atoms, at O192, 0.6 Å into the amorphous GeO₂ from interface 1, Ge(001) under GeO₂", "note": "In HSE06 and r²SCAN the program warned that an end may lie above its minimum, which would make the barrier from it too low. In HSE06 the path passes a well of at least 0.50 eV, so it is more than one step, and only one of its tops was climbed. In HSE06 the path dips at least 0.07 eV under its start on that side of the top, so the barrier from that dip is higher. In r²SCAN the path passes a well of at least 0.44 eV, so it is more than one step, and only one of its tops was climbed. In r²SCAN another route's start, with the reactants placed otherwise, lies 0.49 eV under this one's, so the barrier from there is that much higher.", "HSE06": 0.76, "HISS": 0.94, "r²SCAN": 0.74}], "agreement": {"margin": 0.05, "all methods": {"on_each_member's_sign": {"agree": 2, "disagree": 0}, "on_each_pair's_order": {"agree": 1, "disagree": 0}}, "HISS against HSE06": {"on_each_member's_sign": {"agree": 2, "disagree": 0}, "on_each_pair's_order": {"agree": 1, "disagree": 0}, "mean_difference": 0.14, "mean_absolute_difference_as_percent_of_the_mean_size": 14.0, "mean_absolute_difference_in_changes_between_members_as_percent_of_their_mean_size": 16.7}, "r²SCAN against HSE06": {"on_each_member's_sign": {"agree": 2, "disagree": 0}, "on_each_pair's_order": {"agree": 1, "disagree": 0}, "mean_difference": -0.055, "mean_absolute_difference_as_percent_of_the_mean_size": 5.5, "mean_absolute_difference_in_changes_between_members_as_percent_of_their_mean_size": 14.6}}}, {"quantity": "the reverse barrier, in eV", "methods_and_checks": ["Plane-wave PAW DFT, with waves that fade out about a cutoff of 510 eV and end at 561, the one k-point (¼, ¼, ¼) and 0.01 eV of Gaussian smearing. A learned potential proposed each route, and r²SCAN and HSE06 each relaxed its ends and its elastic band, unless a member's note says otherwise. The other hybrids are single points on HSE06's path, and the other functionals on r²SCAN's. Each member has its own lowest route, so the partner atoms can differ, as well as what the series changes. A route has a start and an end. Each is this route's own local minimum, with the reactants or the products side by side, and their lowest form can lie well under it. Against 10 measured activation energies of H₂'s reaction with dangling bonds and of the H's loss, with zero-point terms, HSE06 was 0.35 eV off on average (16% of their size). That missed our marks, but beat predicting no change between like cases. The others' mean misses were: HISS 0.36 eV (17%), r²SCAN 0.39 eV (18%). At the Si and Ge of a channel, its barriers counted from H₂ in the gas were on average 0.33 eV too low (21%), and its energies to free an H atom 0.48 eV too high (18%). Some of the measured barriers count from H₂ dissolved in the oxide, which could move that first error by 0.1 eV (6%) either way. Those are all in Si, SiGe, SiC or SiO₂, and no other material's, passivant's or step's energy was checked."], "members": [{"member": "one of the stack's own O atoms, at O174, 0.8 Å into the Ge from interface 2, Ge(001) under GeO₂", "note": "In HSE06 H194 starts on Ge14 alone, and not midway in a bond. The two paths differ in whether Ge8–O178 and Ge8–H194 change, so some of the functionals' spread may come from that.", "HSE06": 2.27, "HISS": 2.44, "r²SCAN": 2.14}, {"member": "one of the stack's own O atoms, at O192, 0.6 Å into the amorphous GeO₂ from interface 1, Ge(001) under GeO₂", "note": "In HSE06 and r²SCAN the program warned that an end may lie above its minimum, which would make the barrier from it too low. In HSE06 the path passes a well of at least 0.50 eV, so it is more than one step, and only one of its tops was climbed. In HSE06 the path dips at least 0.07 eV under its start on that side of the top, so the barrier from that dip is higher. In r²SCAN the path passes a well of at least 0.44 eV, so it is more than one step, and only one of its tops was climbed. In r²SCAN another route's start, with the reactants placed otherwise, lies 0.49 eV under this one's, so the barrier from there is that much higher.", "HSE06": 2.12, "HISS": 2.33, "r²SCAN": 2.0}], "agreement": {"margin": 0.05, "all methods": {"on_each_member's_sign": {"agree": 2, "disagree": 0}, "on_each_pair's_order": {"agree": 1, "disagree": 0}}, "HISS against HSE06": {"on_each_member's_sign": {"agree": 2, "disagree": 0}, "on_each_pair's_order": {"agree": 1, "disagree": 0}, "mean_difference": 0.19, "mean_absolute_difference_as_percent_of_the_mean_size": 8.7, "mean_absolute_difference_in_changes_between_members_as_percent_of_their_mean_size": 26.7}, "r²SCAN against HSE06": {"on_each_member's_sign": {"agree": 2, "disagree": 0}, "on_each_pair's_order": {"agree": 1, "disagree": 0}, "mean_difference": -0.125, "mean_absolute_difference_as_percent_of_the_mean_size": 5.7, "mean_absolute_difference_in_changes_between_members_as_percent_of_their_mean_size": 6.7}}}, {"quantity": "the reaction energy, in eV", "methods_and_checks": ["Plane-wave PAW DFT, with waves that fade out about a cutoff of 510 eV and end at 561, the one k-point (¼, ¼, ¼) and 0.01 eV of Gaussian smearing. A learned potential proposed each route, and r²SCAN and HSE06 each relaxed its ends and its elastic band, unless a member's note says otherwise. The other hybrids are single points on HSE06's path, and the other functionals on r²SCAN's. Each member has its own lowest route, so the partner atoms can differ, as well as what the series changes. A route has a start and an end. Each is this route's own local minimum, with the reactants or the products side by side, and their lowest form can lie well under it. Against 10 measured activation energies of H₂'s reaction with dangling bonds and of the H's loss, with zero-point terms, HSE06 was 0.35 eV off on average (16% of their size). That missed our marks, but beat predicting no change between like cases. The others' mean misses were: HISS 0.36 eV (17%), r²SCAN 0.39 eV (18%). At the Si and Ge of a channel, its barriers counted from H₂ in the gas were on average 0.33 eV too low (21%), and its energies to free an H atom 0.48 eV too high (18%). Some of the measured barriers count from H₂ dissolved in the oxide, which could move that first error by 0.1 eV (6%) either way. Those are all in Si, SiGe, SiC or SiO₂, and no other material's, passivant's or step's energy was checked."], "members": [{"member": "one of the stack's own O atoms, at O174, 0.8 Å into the Ge from interface 2, Ge(001) under GeO₂", "note": "In HSE06 H194 starts on Ge14 alone, and not midway in a bond. The two paths differ in whether Ge8–O178 and Ge8–H194 change, so some of the functionals' spread may come from that.", "HSE06": -1.03, "HISS": -1.1, "r²SCAN": -0.99}, {"member": "one of the stack's own O atoms, at O192, 0.6 Å into the amorphous GeO₂ from interface 1, Ge(001) under GeO₂", "note": "In HSE06 and r²SCAN the program warned that an end may lie above its minimum, which would make the barrier from it too low. In HSE06 the path passes a well of at least 0.50 eV, so it is more than one step, and only one of its tops was climbed. In HSE06 the path dips at least 0.07 eV under its start on that side of the top, so the barrier from that dip is higher. In r²SCAN the path passes a well of at least 0.44 eV, so it is more than one step, and only one of its tops was climbed. In r²SCAN another route's start, with the reactants placed otherwise, lies 0.49 eV under this one's, so the barrier from there is that much higher.", "HSE06": -1.36, "HISS": -1.39, "r²SCAN": -1.25}], "agreement": {"margin": 0.05, "all methods": {"on_each_member's_sign": {"agree": 2, "disagree": 0}, "on_each_pair's_order": {"agree": 1, "disagree": 0}}, "HISS against HSE06": {"on_each_member's_sign": {"agree": 2, "disagree": 0}, "on_each_pair's_order": {"agree": 1, "disagree": 0}, "mean_difference": -0.05, "mean_absolute_difference_as_percent_of_the_mean_size": 4.2, "mean_absolute_difference_in_changes_between_members_as_percent_of_their_mean_size": 12.1}, "r²SCAN against HSE06": {"on_each_member's_sign": {"agree": 2, "disagree": 0}, "on_each_pair's_order": {"agree": 1, "disagree": 0}, "mean_difference": 0.075, "mean_absolute_difference_as_percent_of_the_mean_size": 6.3, "mean_absolute_difference_in_changes_between_members_as_percent_of_their_mean_size": 21.2}}}]}